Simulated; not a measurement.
{"material": "amorphous Si₄₅Al₄₂Hf₁₃ oxide", "nominal_atomic_percent": {"Al": 15.05, "Hf": 4.66, "O": 64.16, "Si": 16.13}, "how_its_cells_were_made": "The learned potential PET-MAD-S 1.6 cooled 6 melts of about 100 atoms (starting temperature 3500 to 4200 K) at 77 to 93 K/ps, with its pressure corrected to DFT's, to 45% of their starting temperature, and then to 300 K in a few ps. VASP, in r²SCAN+rVV10 without spin, then relaxed each glass's atoms and volume at 0 K. Springs kept the hot anions from pairing. So fast a quench leaves more disorder than a real glass has, and the composition may really crystallise or unmix.", "cell": "Number 1 of 6. One cell's values scatter about the glass's.", "atoms_in_the_cell": {"Al": 14, "Hf": 5, "O": 63, "Si": 16}, "structure": {"method": "A learned potential's quench, last relaxed in r²SCAN+rVV10 by our DFT code.", "cubic_cell_side_angstrom": 10.54, "positions_angstrom": {"Al": [[8.03, 1.03, 6.57], [1.95, 6.5, 1.6], [9.95, 8.64, 5.95], [10.19, 0.47, 8.0], [7.73, 6.59, 7.0], [6.66, 7.34, 9.94], [4.1, 8.14, 1.03], [6.89, 7.56, 2.44], [7.46, 3.76, 6.29], [0.1, 10.53, 0.07], [0.45, 0.55, 3.76], [4.9, 0.19, 9.27], [1.93, 1.53, 8.3], [0.06, 2.79, 5.87]], "Hf": [[5.09, 1.16, 5.75], [2.3, 8.65, 9.11], [0.77, 3.73, 2.74], [2.38, 9.22, 5.88], [1.42, 6.2, 6.68]], "O": [[3.58, 8.05, 7.5], [6.45, 6.31, 3.55], [5.31, 10.06, 7.64], [9.36, 0.63, 3.15], [0.7, 7.52, 2.21], [3.5, 0.1, 5.32], [6.34, 0.8, 9.97], [10.37, 6.93, 5.28], [3.84, 1.57, 8.82], [4.2, 9.2, 9.88], [2.66, 7.31, 5.01], [3.67, 9.45, 2.06], [9.13, 7.23, 7.9], [8.5, 1.09, 8.37], [10.08, 2.7, 1.63], [9.75, 4.78, 3.55], [5.82, 7.65, 0.95], [3.83, 3.69, 0.03], [1.85, 9.98, 0.15], [6.63, 3.73, 4.18], [1.22, 6.15, 8.7], [7.51, 2.21, 2.19], [10.09, 7.15, 10.37], [7.6, 3.09, 9.86], [8.23, 5.41, 5.63], [2.18, 3.29, 8.48], [6.81, 8.95, 3.47], [0.53, 1.2, 9.41], [6.21, 7.4, 8.08], [9.88, 9.41, 1.14], [6.96, 10.5, 5.61], [6.61, 2.23, 6.74], [4.11, 2.88, 5.95], [9.66, 4.66, 9.51], [5.8, 5.01, 6.05], [5.2, 3.25, 2.07], [10.32, 9.4, 9.08], [0.66, 9.68, 4.87], [1.04, 5.18, 0.75], [4.75, 4.09, 8.21], [0.96, 8.19, 7.05], [2.2, 10.29, 7.84], [1.8, 5.49, 3.31], [3.1, 5.27, 6.57], [9.38, 10.23, 6.61], [5.53, 8.3, 5.74], [7.88, 8.57, 9.81], [0.66, 2.31, 4.29], [8.84, 0.95, 0.38], [0.66, 1.64, 6.99], [0.23, 4.61, 5.99], [3.56, 6.91, 2.4], [1.51, 0.51, 2.41], [7.66, 4.81, 7.81], [2.69, 7.35, 0.15], [5.56, 1.37, 3.87], [7.31, 5.76, 10.16], [8.85, 2.6, 5.97], [3.68, 1.24, 0.97], [4.22, 5.14, 4.17], [8.53, 7.27, 2.0], [2.58, 3.17, 2.3], [8.08, 8.08, 5.77]], "Si": [[0.3, 5.63, 9.93], [9.71, 5.49, 4.95], [3.68, 3.23, 9.05], [3.12, 6.27, 3.83], [7.75, 1.49, 9.78], [6.88, 8.97, 5.05], [5.16, 8.46, 7.32], [6.23, 2.56, 3.07], [9.89, 7.89, 1.51], [9.28, 8.13, 9.22], [2.71, 0.02, 1.49], [3.81, 2.82, 1.39], [4.36, 4.3, 6.65], [8.02, 4.57, 9.39], [8.96, 1.6, 1.94], [5.81, 5.14, 4.35]]}}, "density": {"method": "The volume that VASP's r²SCAN+rVV10 gave after the learned potential's quench.", "known_error": "It was 4% from the measured density (root mean square) in 45 oxide glasses and dense films.", "g_per_cm3": 3.87}, "thermal_conductivity": {"method": "Calculated by the harmonic theory of Allen and Feldman, in r²SCAN+rVV10 without spin, by our plane-wave PAW DFT code. That relaxed the cell's atoms again at its volume, to 0.003 eV/Å, and found its force constants by perturbation theory, at 500 eV and Γ. They were interpolated to 4×4×4 wavevectors, with the long-ranged forces of the Born charges. A mode's diffusivity sums its couplings to the others by the heat flux, and we gave that sum's delta function a Gaussian's standard deviation of 1.5 meV, which is four spacings of the lower half of the modes. The modes have Bose–Einstein statistics, and the structure is frozen at every temperature. Anharmonicity, the long free paths of sound waves, any electrons' heat and a film's interfaces are left out.", "known_error": "It usually reads low, and it failed its check on films. For about 55 bulk oxide glasses at room temperature, it gave a median 0.8 of the measured value, and 0.65 to 1.1 for eight in ten. About a quarter of those were measured as diffusivities, which we multiplied by our own heat capacities. For 19 oxide and nitride films the median was 0.8 too, but that range was 0.5 to 1.6, and it predicted the changes between one laboratory's films no better than assuming none. In–Zn and In–Ga–Zn oxides read 0.45 to 0.75, and no oxide of Hf or Zr could be checked. Other temperatures are nearly unchecked, and the cold values can be much lower still, as Si₃N₄'s was at 100 K.", "at_300_k_w_per_m_k": 0.899, "along_x_y_and_z_at_300_k_w_per_m_k": [0.954, 0.904, 0.838], "by_temperature_w_per_m_k": {"100 K": 0.388, "150 K": 0.577, "200 K": 0.718, "250 K": 0.822, "300 K": 0.899, "400 K": 1.0, "500 K": 1.06, "600 K": 1.1}}, "dielectric_response": {"method": "Perturbation theory in r²SCAN+rVV10 by our DFT code, on a shifted 2×2×2 mesh, with the ions' part from the harmonic modes at Γ. One soft mode can dominate that part in a cell.", "known_error": "These weren't themselves checked against measurements. In 356 oxide cells both constants were a median 2% above those of a method in VASP, whose static constant erred by about 25% against measured oxides. That one was 1.6 to 1.8 times too high for five of nine films with much La or Zr, and only 0.4 to 0.6 of the four highest measured constants, those of Nb₂O₅, SrTa₂O₆, LaLuO₃ and a bismuth borate.", "electronic_dielectric_constant": 2.81, "static_dielectric_constant": 7.76, "mean_born_charges_e": {"Al": 2.87, "Hf": 4.54, "O": -1.84, "Si": 3.3}}, "run_times": ["r²SCAN+rVV10 relaxation, perturbation theory with a field and Allen–Feldman sums in our DFT code (98 atoms): 389 s on 16 vCPUs (AMD EPYC)."]}